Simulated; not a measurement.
{"material": "A free film of polar orthorhombic (Pca2₁) ZrO2 with (010) faces, 4 layers of cations thick, at its crystal's own lattice, with 2 × (O replaced by 2 F) on each face of the cell", "series": ["A free film of polar orthorhombic (Pca2₁) ZrO2 with (010) faces, 4 layers of cations thick, at its crystal's own lattice, with both faces ended alike. What changes is the ending.", "A free film of polar orthorhombic (Pca2₁) ZrO2 with (010) faces, at its crystal's own lattice, with 2 × (O replaced by 2 F) on each face of the cell. What changes is the thickness.", "A free film of a compound in the phase polar orthorhombic (Pca2₁) with (010) faces, 4 layers of cations thick, at its crystal's own lattice, with 2 × (O replaced by 2 F) on each face of the cell. What changes is the compound.", "A free film of ZrO2 with faces that come from the fluorite cube's {100}, 4 layers of cations thick, at its crystal's own lattice, with 2 × (O replaced by 2 F) on each face of the cell. What changes is the phase and its face."], "method": "Plane-wave PAW DFT in VASP 6.6.1, with static nuclei and a 600 eV cutoff, on a neutral periodic film of Zr8O12F8 with 14 Å of vacuum and a dipole correction. It was cut from the crystal's r²SCAN+rVV10 structure (indexed on a cell of 5.273, 5.062 and 5.085 Å at 90.0°, 90.0° and 90.0°), with a face of 5.085 × 5.273 Å at 90.0°. Energies are on a 2×2 k-mesh that is shifted off Γ. Levels are on a 2×2 one with Γ, which can miss a band's edge, and so are HSE06's energies, as differences from r²SCAN+rVV10's. One-shot HSE06 is HSE06's energy and levels on r²SCAN+rVV10's orbitals, without self-consistency. There is no vibrational energy, substrate or electrode. The learned potential PET-MAD, with an electrostatic term of ours, relaxed 519 arrangements of a face on 1 cut of the crystal, with the inside held, and then 38 whole films. It also relaxed 15 starts made from the forms that like films take at another thickness or strain, in a smaller cell or in a like compound. This film comes from such a start. With steps from PET-MAD, r²SCAN+rVV10 relaxed 5 structures, and this is the lowest that keeps the phase. The others ended +0.00, +0.00, +0.00 and +1.08 eV from it. No larger cell was searched, and no other phase unless this film or a like one fell into it. Every atom was free, with no symmetry. The other functionals' values are single points on that structure and on its crystal's. By our own marks, a film keeps its phase if at most a twentieth of its middle layers' bonds break, as few are new, and as vectors they lie within 0.35 Å of the crystal's on average. A bond that moves by over 1.2 Å counts as broken.", "known_errors": ["We have no measured energy for this sort of ending.", "The crystals' ionisation energies in HSE06, one-shot or self-consistent, against 9 from photoemission on oxides and GaN: 7% off on average (our mark is 10%), and 3 are too large in size; the changes between them are 71% off (mark 50%), and 24 of 27 go the right way. This missed our marks.", "A search with twice the effort, from another seed, found a lower form, by over 0.02 J/m², in 3 of 34 films with an ending or moved ions that keep their phase. The largest gain was 0.09 J/m², or 8% of their mean surface energy.", "The records give the forms so found, but a film with no such start may have missed as much.", "In PBEsol, Quantum ESPRESSO's energies for each area differ from VASP's by 1.1% on average, in 82 of our bare films.", "On average over the 319 of our bare ZrO2 films that had both, one-shot HSE06 differs from self-consistent HSE06 by 0.2% in the energy for each area, +0.05 eV (+0.6%) in the ionisation energy and +0.12 eV (+2.4%) in the gap."], "doubts": ["Some of these results are doubtful; see the notes after them."], "thickness_at_the_crystal's_density_nm": 1.01, "r²SCAN+rVV10_phase": "Of the 40 bonds that its middle has as cut, it has broken 0, and it has made 0 new. As vectors they lie 0.05 Å from the crystal's. The coordination there is 6.7. So it keeps its phase.", "energies": {"about": "The film's energy over that of its crystal and the gases, for the area of its two faces, so it's their mean. The cell takes up 8 HF and gives off 4 H2O, as free molecules at 0 K.", "surface_energy_J_per_m2": {"r²SCAN+rVV10": -1.312, "r²SCAN": -1.448, "PBEsol": -1.201, "LDA": -1.357, "one-shot HSE06": -1.306, "HSE06": -1.311}, "the_compound's_usual_phase": "monoclinic (P2₁/c)", "the_film's_energy_over_that_phase's_crystal_and_the_gases_meV_per_cation": {"r²SCAN+rVV10": -514.1, "r²SCAN": -555.8, "PBEsol": -450.3, "LDA": -527.6, "one-shot HSE06": -484.1, "HSE06": -485.8}, "its_own_crystal's_part_of_that_meV_per_cation": {"r²SCAN+rVV10": 34.8, "r²SCAN": 50.0, "PBEsol": 52.3, "LDA": 40.1, "one-shot HSE06": 62.4, "HSE06": 62.7}, "coverage": "7.46 × (O replaced by 2 F) per nm²", "energy_of_the_change_from_the_bare_film_eV": {"for": "each (O replaced by 2 F)", "r²SCAN+rVV10": -2.832, "r²SCAN": -2.755, "PBEsol": -2.42, "LDA": -2.734, "one-shot HSE06": -2.539, "HSE06": -2.54, "methods_agree_on_the_sign": "yes"}}, "r²SCAN+rVV10_stress": {"about": "The film's stress beyond its crystal's, as the mean of its two faces. It's positive where a face would shrink, and x is along the cell's first axis.", "surface_stress_N_per_m": {"xx": 1.05, "yy": 0.17, "xy": 0.0}}, "r²SCAN+rVV10_polarisation": {"cations'_mean_shift_against_the_anions_along_x_y_and_the_normal_A": {"in_the_crystal": [-0.289, 0.0, 0.0], "in_the_film's_middle": [-0.266, 0.0, 0.0]}, "about_that_shift": "The film's is the crystal's, plus the mean change in each middle cation's offset from the centre of the 8 anions that are its nearest in the unstrained crystal.", "that_shift_in_the_middle_along_the_crystal's_as_percent_of_it": 92}, "levels_eV": {"the_top's_vacuum_over_the_bottom's": {"r²SCAN+rVV10": 0.0, "r²SCAN": 0.0, "PBEsol": 0.0, "LDA": 0.0, "HSE06": 0.0}, "about_the_edges": "Against the vacuum beside each face. The film's own edges are its last filled and first empty levels, wherever in the film they lie. The crystal's edges are those of the bulk, placed by the mean potential at the middle layers' cations, so they leave out surface states and confinement.", "the_film's_own_edges": {"r²SCAN+rVV10": {"top": {"ionisation_energy": 8.1, "electron_affinity": 3.58}, "bottom": {"ionisation_energy": 8.1, "electron_affinity": 3.57}, "gap": 4.53}, "one-shot HSE06": {"top": {"ionisation_energy": 8.87, "electron_affinity": 3.06}, "bottom": {"ionisation_energy": 8.87, "electron_affinity": 3.06}, "gap": 5.81}, "HSE06": {"top": {"ionisation_energy": 8.91, "electron_affinity": 3.21}, "bottom": {"ionisation_energy": 8.9, "electron_affinity": 3.2}, "gap": 5.7}}, "the_crystal's_edges": {"r²SCAN+rVV10": {"top": {"ionisation_energy": 8.16, "electron_affinity": 3.78}, "bottom": {"ionisation_energy": 8.16, "electron_affinity": 3.78}, "gap": 4.38}, "one-shot HSE06": {"top": {"ionisation_energy": 8.91, "electron_affinity": 3.3}, "bottom": {"ionisation_energy": 8.91, "electron_affinity": 3.29}, "gap": 5.61}, "HSE06": {"top": {"ionisation_energy": 8.96, "electron_affinity": 3.45}, "bottom": {"ionisation_energy": 8.96, "electron_affinity": 3.45}, "gap": 5.51}}, "change_in_the_crystal's_ionisation_energy_from_the_bare_film_as_the_faces'_mean": {"r²SCAN+rVV10": 0.53, "one-shot HSE06": 0.53, "HSE06": 0.56, "methods_agree_on_the_sign": "yes"}}, "r²SCAN+rVV10_structure": {"about": "Coordinations are Hoppe's effective ones, with their weighted bond lengths. An anion's charge is Bader's, with its hydrogens'. A face's anions are those down to 1.2 Å under its outer layer of cations.", "space_group_within_0.05_A": "Pca2_1", "its_cut_leaves_two_like_faces": true, "the_crystal": {"coordination": 6.8, "bond_A": 2.148, "bader_charge_e": 2.68, "anions": ["4 O on 3 cations at 2.12 Å, -1.33 e", "4 O on 4 cations at 2.19 Å, -1.35 e"]}, "layers_of_cations_from_the_top": {"coordination": [6.9, 6.7, 6.7, 6.9], "bond_A": [2.107, 2.15, 2.15, 2.107], "bader_charge_e": [2.79, 2.69, 2.69, 2.79]}, "spacings_between_them_A": [2.696, 2.383, 2.696], "their_changes_from_the_crystal's_percent": [-0.3, 1.0, -0.3], "each_face's_anions_and_any_foreign_ones_inside": {"top": ["4 F on 2 cations at 2.12 Å, -0.74 e", "2 O on 3 cations at 2.11 Å, -1.32 e"], "bottom": ["4 F on 2 cations at 2.12 Å, -0.74 e", "2 O on 3 cations at 2.11 Å, -1.32 e"]}, "cell_A": [[5.085, 0.0, 0.0], [0.0, 5.273, 0.0], [0.0, 0.0, 24.2]], "fractional_positions": {"F": "0.9528 0.1954 0.7099; 0.4528 0.3050 0.7098; 0.0175 0.7225 0.6936; 0.5174 0.7779 0.6936; 0.5170 0.2775 0.3064; 0.0171 0.2225 0.3064; 0.4528 0.8046 0.2901; 0.9528 0.6955 0.2901", "Zr": "0.7429 0.4683 0.6607; 0.2428 0.0321 0.6607; 0.2487 0.5277 0.5492; 0.7487 0.9726 0.5492; 0.2487 0.0277 0.4508; 0.7487 0.4726 0.4508; 0.2427 0.5321 0.3394; 0.7427 0.9681 0.3394", "O": "0.0923 0.3587 0.6177; 0.5923 0.1416 0.6177; 0.1103 0.8669 0.5905; 0.6103 0.6333 0.5905; 0.5007 0.2730 0.5070; 0.0007 0.2273 0.5070; 0.0007 0.7273 0.4930; 0.5007 0.7729 0.4930; 0.6103 0.1332 0.4096; 0.1103 0.3669 0.4096; 0.0923 0.8587 0.3823; 0.5923 0.6415 0.3823"}}, "notes_on_the_results": {"doubts": ["It lies on another cut of the crystal than the one that breaks the fewest bonds, on which it ended higher or left its phase. Like films may lie on either cut, and a difference between them can be mainly due to that.", "The bare film that its change counts from lies on another cut of the crystal, so that change includes rearranging the film from one cut to the other.", "The bare film that its change counts from is only metastable, 0.32 J/m² over one that has left the phase, in r²SCAN+rVV10."]}, "run_times": ["a crystal's r²SCAN+rVV10 relaxation in VASP, with steps from PET-MAD, 2 runs (12 atoms): 274 to 1,361 s each on 16 vCPUs (AMD EPYC).", "a search of the faces with the learned potential PET-MAD, 5 runs (24 to 28 atoms): 110 to 308 s each on 16 vCPUs (AMD EPYC, Intel Xeon).", "a film's r²SCAN+rVV10 relaxation in VASP, with steps from PET-MAD, 9 runs (24 to 28 atoms): 143 to 2,173 s each on 16 vCPUs (AMD EPYC, Intel Xeon).", "relaxations with the learned potential PET-MAD, 8 runs (24 to 28 atoms): 24 to 49 s each on 8 vCPUs (AMD EPYC, Intel Xeon).", "a film's single points in VASP, in r²SCAN+rVV10, r²SCAN, PBEsol and the LDA, with Bader's charges by critic2, 2 runs (24 to 28 atoms): 244 to 272 s each on 16 vCPUs (Intel Xeon).", "a film's one-shot HSE06 single point in VASP, after one in r²SCAN+rVV10, 2 runs (24 to 28 atoms): 168 to 194 s each on 16 vCPUs (AMD EPYC, Intel Xeon).", "a film's HSE06 single point in VASP, after one in r²SCAN+rVV10, 2 runs (24 to 28 atoms): 1,373 to 1,469 s each on 16 vCPUs (AMD EPYC).", "a crystal's single points in VASP, in r²SCAN+rVV10, r²SCAN, PBEsol and the LDA, with Bader's charges by critic2 (12 atoms): 230 s on 8 vCPUs (AMD EPYC).", "a crystal's one-shot HSE06 single point in VASP, after one in r²SCAN+rVV10, 3 runs (12 atoms): 86 to 197 s each on 8 vCPUs (AMD EPYC).", "a crystal's HSE06 single point in VASP, after one in r²SCAN+rVV10 (12 atoms): 710 s on 16 vCPUs (Intel Xeon).", "a crystal's single points in VASP, in r²SCAN+rVV10, r²SCAN, PBEsol and the LDA, with Bader's charges by critic2, 2 runs (12 atoms): 179 to 240 s each on 16 vCPUs (AMD EPYC).", "a crystal's HSE06 single point in VASP, after one in r²SCAN+rVV10, 2 runs (12 atoms): 1,148 to 1,197 s each on 32 vCPUs (AMD EPYC).", "a molecule's r²SCAN+rVV10 relaxation in VASP, and its single points in the other functionals, 2 runs (2 to 3 atoms): 457 to 496 s each on 16 vCPUs (AMD EPYC)."]}